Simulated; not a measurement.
{"formula": "Ge2Sb2Se5", "space_group": "P-3m1", "property": "band gap", "method": {"name": "HSE06, without phonons or spin–orbit coupling, but for the values that name the coupling", "program": "dft"}, "notes": ["The change that spin–orbit coupling makes to the gap is from HSE06 made self-consistent with it.", "In our tests on 16 gaps under 4 eV, HSE06 with the coupling was 0.2 eV narrower than measured on average, and it can be 1 eV narrower in an ionic crystal.", "The remaining notes are on the crystal's structure and ground state.", "The ground state's two gaps alone don't show whether spin–orbit coupling has inverted the bands."], "values": {"band_gap_eV": 0.46, "gap_type": "direct", "valence_top_at": "Γ", "conduction_bottom_at": "Γ", "least_direct_gap_eV": 0.46, "band_gap_with_spin_orbit_eV": 0.39, "least_direct_gap_with_spin_orbit_eV": 0.39}, "structure": {"cell": {"a": 3.997, "c": 16.174}, "sites": [["Ge", "2d", "1/3", "2/3", 0.0998], ["Sb", "2c", 0, 0, 0.3156], ["Se", "1a", 0, 0, 0], ["Se", "2d", "1/3", "2/3", 0.4114], ["Se", "2d", "1/3", "2/3", 0.8027]], "relaxed_in": "r²SCAN+rVV10", "starting_structure": "a calculated one, made by putting other elements into a structure from the Materials Project or the Crystallography Open Database and relaxing it with the learned potential PET-OMat"}, "ground_state": {"method": "r²SCAN+rVV10", "program": "dft", "energy_above_hull_meV_per_atom": 41, "band_gap_eV": 0.31, "band_gap_with_spin_orbit_eV": 0.24, "magnetic_order": "none"}, "notes_on_the_results": {"on_the_method": {"known_error": "In our tests on 27 semiconductors to which it gave under 1 eV, HSE06 missed the measured gap by 0.2 eV on average."}}, "run_times": {"this_property": ["HSE06 single point with band energies, 2 runs (9 atoms): 22 s (72 k-points, bands at 2 k-points) and 35 s (98 k-points, bands at 3 k-points) on 16 vCPUs (AMD EPYC).", "HSE06+SOC single point (9 atoms, 72 k-points): 98 s on 16 vCPUs (AMD EPYC).", "HSE06+SOC single point with band energies, 2 runs (9 atoms, 72 k-points, bands at 4 k-points): 1.7 to 1.8 min each on 32 vCPUs (AMD EPYC).", "Together these used 2.5 vCPU-hours."]}}